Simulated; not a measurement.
{"formula": "RbNaSiF6", "space_group": "P312", "property": "refractive index and optical absorption", "method": {"name": "r²SCAN by independent particles, moved to HSE06's gap, without excitons, local fields, phonons or spin–orbit coupling", "program": "dft", "known_error": "In our tests on 54 crystals with direct gaps over 1.2 eV, it missed the refractive index measured below the gap by 3% on average, while Abbe numbers were about a quarter too high, and absorption near the edge was often only half the measured."}, "notes": ["The onsets rest on HSE06's gap, which is too narrow in such halides, and leave out excitons, which lower a real edge and so take back part of that error. In our tests on five, that gap lay from 1.5 eV under the measured edge of absorption to 0.3 above it.", "The remaining notes are on the crystal's structure and ground state.", "The gap of a halide in r²SCAN is typically 25 to 35% too narrow, by our tests."], "values": {"refractive_index_at_long_wavelengths": 1.32, "electronic_permittivity": 1.74, "refractive_index_at_589_nm": 1.32, "birefringence_at_long_wavelengths": 0.001, "birefringence_at_589_nm": 0.0, "abbe_number": 130, "onset_of_direct_absorption_at_1_per_μm_eV": 9.7, "onset_above_band_gap_eV": 0.7, "onset_of_direct_absorption_at_10_per_μm_eV": 10.17, "direct_absorption_at_589_nm_per_μm": 0, "efficiency_of_an_ideal_solar_cell_0.5_μm_thick_by_direct_absorption_percent": 0.0}, "structure": {"cell": {"a": 5.483, "c": 5.667}, "sites": [["Rb", "1a", 0, 0, 0], ["Na", "1d", "1/3", "2/3", 0.5], ["Si", "1f", "2/3", "1/3", 0.5], ["F", "6l", 0.4169, 0.0764, 0.6724]], "relaxed_in": "r²SCAN", "starting_structure": "a calculated one from the Alexandria database"}, "ground_state": {"method": "r²SCAN", "program": "dft", "energy_above_hull_meV_per_atom": 27, "magnetic_order": "none"}, "notes_on_the_results": {"notes": ["Every transition is moved up by 1.31 eV, which makes the least direct gap 9.05 eV, as in HSE06. The band gap in HSE06 is 9.01 eV, and without phonons nothing is absorbed between the two.", "The transition across r²SCAN's least direct gap, at Γ, is weak: its Kane energy 2|p|²/m is 0.03 eV, as a mean over polarisations (0.01 across c and 0.05 along c). That is summed over the 3 transitions within about 0.03 eV of the lowest. The first transition at that point whose mean Kane energy is 1 eV or more lies 0.66 eV higher.", "Direct absorption that is under 1 per μm, but can still matter in a thick piece, begins at the least direct gap of 9.05 eV.", "The polarisations' onsets lie close together: their spread, from where one reaches 1 per μm to where all do, is 0.01 eV.", "Up to 16 eV, the mean ε₂, smoothed by 0.1 eV, has 5 peaks, of which the lowest in energy and the most prominent are 0.40 at 10.9 eV, 1.2 at 12.9 eV, 0.72 at 14.0 eV and 0.77 at 14.6 eV."]}, "run_times": {"this_property": ["HSE06 single point (9 atoms, 4×4×4 k-mesh): 13 s on 16 vCPUs (Intel Xeon).", "r²SCAN single point with independent-particle optics (9 atoms, 5×5×5 k-mesh, 70 bands, k·p interpolation between the k-points): 35 s on 4 vCPUs (Intel Xeon).", "r²SCAN single point with independent-particle optics (9 atoms, 5×5×5 k-mesh, 1 k-point for the optics, 25 empty bands): 12 s on 4 vCPUs (Intel Xeon).", "Together these used 6.6 vCPU-minutes."]}}